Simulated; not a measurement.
{"reaction": "[Au(C₅H₇O₂)(H₂O)] ⇌ [Au(C₅H₇O₂)(OH)]⁻ + H⁺", "what": "Loss of a proton from Au(I) with 1 × acetylacetonate, at a net charge of 0", "ligand": {"name": "acetylacetonate", "as_a_neutral_molecule": "C₅H₈O₂", "SMILES_without_its_movable_protons,_and_with_its_donors_numbered": "CC(=[O:1])[CH-:3]C(C)=[O:2]"}, "about": "An equilibrium in water at 25 °C and infinite dilution, of the sort that decides what wet etches, cleans and polishes dissolve and keep in solution. A complex here has one central atom, and is given in its lowest form found, with whatever number of bound waters that has. Ions and ligands are crossed to fill series, so many of these species would really precipitate, polymerise or react further, or form too slowly to be seen, and none of that is considered.", "series": ["Loss of a proton from M(I) with 1 × acetylacetonate, at a net charge of 0", "Loss of a proton from Au(I) with 1 × L, at a net charge of 0", "Loss of a proton from Au(I) with n × acetylacetonate, at a net charge of +1 − n", "Loss of a proton from Au(I) with 1 × acetylacetonate, at a net charge of q"], "method": {"solvent": "There are two models of the water, both inside a continuum. The fuller one gives each solute 12 explicit outer waters, beyond any that are bound to its centre. The other has no outer waters. The continuum has no hydrogen bonds, and hydrates small or highly charged ions too weakly, so without outer waters a reaction that neutralises charge is often too favourable by many powers of ten.", "structures": "The learned potential OrbMol-v2, with a cheap continuum and corrections from DFT, searched the number of bound waters, the donors, the protons' places, the shape and the conformation. The lowest forms were then relaxed in B3LYP-D4 by PySCF, in C-PCM water with SMD's radii, with def2-SVP on H to F, def2-TZVP on heavier atoms (less the main groups' f functions), and diffuse functions on N, chalcogens and halogens. They were ranked by their free energy in ωB97M-V, the main method, less 8 kJ/mol for each bound water, which is our estimate of its gain from outer waters. The lowest was given outer waters, as were any close second and any likely form with one or two more bound waters, which may last only among outer ones. The lowest of those was then taken, by that method and the potential's vibrations, or by DFT's own where those were in doubt. It's used in every method. The model with no outer waters uses the form from which that cluster was begun, which needn't be its own lowest. Except under its clusters, a species is described below as it is with no outer waters.", "outer_waters": "The learned potential searched about 250 arrangements of the outer waters on that form, and B3LYP-D4 relaxed the whole of the likeliest cluster in which the solute keeps its protons and ligands. Its vibrations are from one-sided differences of DFT's forces, less the potential's estimate of their anharmonic error. A solute X has the chemical potential of X(H₂O)₁₂, less that of (H₂O)₁₂ at a twelfth of the liquid's concentration. One minimum so stands for the liquid's many arrangements. Bound waters may come off as it relaxes, which leaves more than 12 outer ones, and those further ones are subtracted at water's own chemical potential. The solute's conformation isn't searched again among the waters, so it may keep an inner hydrogen bond that they would really open. A free ligand, or an ion with only water's ligands, usually has the mean of two or three independent searches. Any CCSD(T) value with outer waters is ωB97M-V's, plus what CCSD(T) changes in the reaction without them, in which each proton is for this counted as H₃O⁺ less H₂O. There is none if a species has another form among the waters.", "free_energies": "All methods share the terms for nuclear motion: a rigid rotor with B3LYP-D4's unscaled harmonic vibrations, from differences of its forces, with Grimme's free-rotor entropy for modes under about 100 cm⁻¹. Small imaginary wavenumbers, which waters' nearly free turns often give, count as real. The terms include the spin's multiplicity and the symmetry number, which for a complex and its clusters is that of its donors on the nearest ideal polyhedron, halved if it's chiral and its ligand isn't. A linear complex has the whole molecule's, if that is larger. Other forms, conformers and orbital degeneracy aren't counted. Solutes are at 1 mol/L, and water is the pure liquid.", "energies": "Final energies are single points by PySCF, in the def2-TZVPD basis with density fitting, in SMD's continuum of water at 25 °C, with SMD18's radii for Br and I and at least 2 Å for each metal. Elements past Kr have def2's scalar-relativistic core potentials, and there is no other relativity, no spin–orbit coupling and no counterpoise correction. The second continuum is C-PCM, with 1.2 times the van der Waals radii (1.32 Å for H, and at least 2.4 Å for metals) and no surface tensions. The values in a vacuum are on the same structures. There most ions with two or more negative charges don't bind their last electrons, which only the basis holds in. CCSD(T) is a composite estimate of its basis limit in a vacuum, with ωB97M-V's solvation energy added: Hartree–Fock in quadruple zeta, MP2's correlation extrapolated from triple and quadruple zeta (both by PySCF), and Psi4's DLPNO-CCSD(T) less its local MP2 in triple zeta, with its normal cut-offs, but for a tight one on pairs and looser ones on triples. The bases are jun-cc-pV(n+d)Z for H, B to F and Al to Cl, cc-pwCVnZ for the d block, and aug-cc-pwCVnZ less its highest diffuse shell for the heavier p block, with core potentials from Cu on. The d block's outer cores and the heavier p block's d shells are correlated, and other cores are frozen. On 14 small reactions of ours, the local approximation was 0.014 eV (0.6% of their mean size) from canonical CCSD(T) on average, and at most 0.04 eV (3%), and bound every complex a little too weakly.", "water": "With outer waters, a water molecule's chemical potential is the step from (H₂O)₁₂ to (H₂O)₁₃, by the means of about 16 searches of each. Without them, it's that of one molecule in the continuum, at 55.34 mol/L.", "protons": "With outer waters, the proton's chemical potential is calculated, as the step from (H₂O)₁₂ to H⁺(H₂O)₁₂. Without them it isn't calculated: its hydration free energy is −1112.5 kJ/mol, which Tissandier and colleagues derived from measurements (as given by Kelly, Cramer and Truhlar, J. Phys. Chem. B 111, 408).", "properties": "Charges, spins and Wiberg's bond orders are of ωB97M-V's orbitals in SMD, in intrinsic atomic orbitals that are built on the free atoms' Hartree–Fock orbitals. The frontier levels are that calculation's too, where the lowest empty one is often a diffuse state, and the dipole is about the centre of mass.", "tests": "Of 464 species that were searched again with twice the starts, 13 came out over 14 kJ/mol lower with outer waters, which is 2.5 powers of ten in a constant, and 13 as much higher. The largest fall was 25 kJ/mol. Of 925 searches of outer waters on ions that had several, 1 ended over 25 kJ/mol above their middle one, or the lower of two. Such a stray is left out, but wouldn't be noticed in a complex with a ligand, which nearly always has only one. In 189 reactions with no outer waters, ωB97M-V/def2-QZVPPD was 2.9 kJ/mol from the main method on average (4.2% of their free energies' mean size). In 189 reactions with no outer waters, ωB97M-V by Psi4 was 0.9 kJ/mol from the main method on average (1.3% of their free energies' mean size).", "runs": "The runs below include those on rival forms, whose warnings needn't apply to the forms that are used."}, "results": [{"model": "with 12 outer waters", "equation": "[Au(C₅H₇O₂)(H₂O)] ⇌ [Au(C₅H₇O₂)(OH)]⁻ + H⁺", "known_error": "Against 183 pKa values of complexes and oxoacids that were measured, or follow from measured constants, ωB97M-V's values with 12 outer waters were 1.6 powers of ten off on average (26% of their mean size), with a mean error of −0.3. The other methods' average misses were: PBE0-D3(BJ) 2.2, r²SCAN-D4 2.6, CCSD(T) 2.1 (on 81). Between like-charged cases that differ only in the ion or the ligand, the 1548 changes were off by 55% of their measured mean size, and 90% of the 1221 of a power of ten or more had the right sign. Within one oxidation state, the 563 changes were off by 80% of their measured mean size, and 85% of the 362 of a power of ten or more had the right sign. The check of ωB97M-V, whose marks were 2 powers of ten, 50% and 85%, was missed. For the 50 with this case's charges, the mean error was −1.0, with a standard deviation of 2.2. Too few have this ion or this ligand to give an error for those.", "scatter": "Independent searches of one solute's outer waters scatter by about 6 kJ/mol, which here is a standard deviation of about 1.4 in the value.", "pKa": {"ωB97M-V": 8.0, "PBE0-D3(BJ)": 7.5, "r²SCAN-D4": 6.4, "CCSD(T)": 8.7}, "agreement": "The 4 methods agree in sign, and span 2.3, or 29% of ωB97M-V's value. They share the structures and the model of the water, whose errors aren't in that spread."}, {"model": "with no outer waters", "equation": "[Au(C₅H₇O₂)(H₂O)] ⇌ [Au(C₅H₇O₂)(OH)]⁻ + H⁺", "known_error": "Against 184 pKa values of complexes and oxoacids that were measured, or follow from measured constants, ωB97M-V's values with no outer waters were 3.7 powers of ten off on average (61% of their mean size), with a mean error of −1.6. The other methods' average misses were: PBE0-D3(BJ) 3.7, r²SCAN-D4 3.6, LC-ωPBE-D3(BJ) 3.8, CCSD(T) 4.3 (on 98). Between like-charged cases that differ only in the ion or the ligand, the 1583 changes were off by 91% of their measured mean size, and 87% of the 1256 of a power of ten or more had the right sign. Within one oxidation state, the 564 changes were off by 118% of their measured mean size, and 85% of the 363 of a power of ten or more had the right sign. The check of ωB97M-V, whose marks were 2 powers of ten, 50% and 85%, was missed. For the 51 with this case's charges, the mean error was −1.4, with a standard deviation of 3.9. Too few have this ion or this ligand to give an error for those.", "pKa": {"ωB97M-V": 6.9, "PBE0-D3(BJ)": 8.8, "r²SCAN-D4": 6.9, "LC-ωPBE-D3(BJ)": 9.2, "CCSD(T)": 9.3}, "agreement": "The 5 methods agree in sign, and span 2.4, or 35% of ωB97M-V's value. They share the structures and the model of the water, whose errors aren't in that spread.", "in_another_continuum": {"ωB97M-V in C-PCM": 7.3}}], "free_energy's_parts_kJ_per_mol": {"ωB97M-V energy in a vacuum": 1343.9, "ωB97M-V SMD solvation": -142.1, "the protons' cited hydration": -1112.5, "B3LYP-D4 nuclear motion, with spin and symmetry": -49.7, "total with no outer waters": 39.6, "ωB97M-V change to the model with outer waters": 6.0, "total with 12 outer waters": 45.6}, "species": [{"species": "[Au(C₅H₇O₂)(H₂O)]", "spin": "singlet", "coordination_number": 2, "shape": "linear", "opposite_each_other": ["C of C₅H₇O₂ and H₂O"], "bonds_to_the_centre": [{"donor": "C of C₅H₇O₂", "B3LYP-D4_lengths_Å": [2.084], "ωB97M-V_bond_orders": [0.52]}, {"donor": "H₂O", "B3LYP-D4_lengths_Å": [2.163], "ωB97M-V_bond_orders": [0.22]}], "ωB97M-V_charges_e": {"Au": 0.48, "C₅H₇O₂": -0.63, "H₂O": 0.15}, "most_positive_proton": {"on": "O", "ωB97M-V_charge_e": 0.446, "B3LYP-D4_bond_length_Å": 0.973}, "ωB97M-V_levels_eV": {"highest filled": -9.191, "lowest empty": 0.479}, "ωB97M-V_dipole_D": 11.83, "ωB97M-V_SMD_solvation_energy_kJ_per_mol": -99.3, "CCSD_T1_diagnostic": 0.0158, "B3LYP-D4_zero_point_energy_kJ_per_mol": 354.9, "symmetry_number": 1, "searched": {"relaxations by the learned potential": 220, "constitutions ranked by DFT": 16, "forms that DFT began to relax": 9}, "B3LYP-D4_harmonic_wavenumbers_cm⁻¹": "15 62 70 73 86 114 126 136 166 210 335 358 366 475 523 547 571 630 661 683 818 934 966 976 1022 1027 1043 1176 1257 1346 1361 1373 1396 1405 1427 1433 1578 1656 1683 3031 3041 3098 3118 3126 3159 3164 3723 3795", "B3LYP-D4_atoms_Å": "Au 0.000 0.000 0.000; C 1.885 -2.986 -0.659; C 2.105 -1.562 -1.120; O 2.377 -1.332 -2.300; C 2.018 -0.518 -0.057; C 2.766 0.769 -0.178; C 2.917 1.456 -1.511; O 3.267 1.274 0.833; H 1.518 -3.605 -1.489; H 1.201 -3.045 0.198; H 2.863 -3.384 -0.335; H 2.203 -0.959 0.933; H 3.170 2.514 -1.356; H 2.016 1.358 -2.131; H 3.743 0.971 -2.058; O -2.081 0.583 0.095; H -2.553 0.155 0.831; H -2.571 0.333 -0.708", "its_clusters_with_outer_waters": [{"hydrogen_bonds_given_to_the_outer_waters": 2, "hydrogen_bonds_taken_from_them": 5, "ωB97M-V_charge_on_them_e": -0.05, "B3LYP-D4_bonds_to_the_centre_Å": {"C of C₅H₇O₂": [2.1], "H₂O": [2.118]}, "ωB97M-V_chemical_potential_less_that_with_no_outer_waters_kJ_per_mol": -5.5}], "the_first_cluster's_B3LYP-D4_atoms_Å": "Au 0.000 0.000 0.000; C 2.548 -2.513 -0.551; C 2.329 -1.119 -1.078; O 2.365 -0.907 -2.300; C 2.098 -0.059 -0.068; C 2.485 1.352 -0.296; C 2.623 1.928 -1.676; O 2.708 2.079 0.692; H 2.261 -3.259 -1.305; H 2.011 -2.686 0.392; H 3.628 -2.623 -0.345; H 2.389 -0.380 0.940; H 2.808 3.007 -1.613; H 1.730 1.727 -2.279; H 3.468 1.436 -2.184; O -2.117 0.053 0.002; H -2.530 -0.619 0.630; H -2.394 -0.190 -0.934; O -0.489 3.786 -1.437; H 0.173 4.013 -0.747; H -1.286 3.452 -0.966; O -2.644 -0.422 -2.535; H -3.050 0.429 -2.827; H -1.736 -0.414 -2.928; O -0.797 2.539 -3.864; H -0.525 2.934 -3.002; H -0.488 1.609 -3.841; O -3.389 2.142 -3.168; H -4.037 2.452 -3.817; H -2.491 2.363 -3.534; O 1.431 4.527 0.454; H 1.022 4.691 1.317; H 1.975 3.717 0.583; O 1.525 -2.442 -4.455; H 1.167 -3.300 -4.182; H 1.926 -2.064 -3.640; O 1.360 1.571 3.084; H 1.882 1.704 2.261; H 0.572 1.093 2.783; O -4.303 -3.579 -0.003; H -3.874 -4.445 0.068; H -4.186 -3.310 -0.951; O -2.891 2.746 -0.461; H -3.206 2.598 -1.379; H -2.666 1.847 -0.145; O -3.971 -2.800 -2.597; H -4.809 -2.682 -3.069; H -3.525 -1.917 -2.633; O -0.114 -0.207 -3.618; H 0.162 -0.935 -4.209; H 0.617 -0.182 -2.971; O -3.220 -1.696 1.621; H -2.550 -2.122 2.177; H -3.590 -2.422 1.052"}, {"species": "[Au(C₅H₇O₂)(OH)]⁻", "spin": "singlet", "coordination_number": 2, "shape": "linear", "opposite_each_other": ["C of C₅H₇O₂ and OH"], "bonds_to_the_centre": [{"donor": "C of C₅H₇O₂", "B3LYP-D4_lengths_Å": [2.12], "ωB97M-V_bond_orders": [0.4]}, {"donor": "OH", "B3LYP-D4_lengths_Å": [2.061], "ωB97M-V_bond_orders": [0.38]}], "ωB97M-V_charges_e": {"Au": 0.45, "C₅H₇O₂": -0.72, "OH": -0.73}, "most_positive_proton": {"on": "O", "ωB97M-V_charge_e": 0.373, "B3LYP-D4_bond_length_Å": 0.969}, "ωB97M-V_levels_eV": {"highest filled": -8.982, "lowest empty": 0.885}, "ωB97M-V_dipole_D": 4.28, "ωB97M-V_SMD_solvation_energy_kJ_per_mol": -241.4, "CCSD_T1_diagnostic": 0.0161, "B3LYP-D4_zero_point_energy_kJ_per_mol": 321.4, "symmetry_number": 1, "searched": {"relaxations by the learned potential": 220, "constitutions ranked by DFT": 8, "forms that DFT began to relax": 8}, "B3LYP-D4_harmonic_wavenumbers_cm⁻¹": "63 68 73 77 89 118 131 141 171 212 341 362 457 472 548 575 627 668 761 822 928 955 983 1021 1024 1032 1178 1266 1348 1362 1382 1398 1412 1428 1437 1630 1660 3032 3039 3101 3116 3124 3157 3163 3788", "B3LYP-D4_atoms_Å": "Au 0.000 0.000 0.000; C 1.924 1.950 -2.272; C 1.449 2.274 -0.871; O 2.254 2.743 -0.054; C 0.015 2.033 -0.600; C -0.719 2.752 0.468; C -0.037 3.143 1.756; O -1.915 3.039 0.304; H 1.270 1.233 -2.786; H 1.924 2.891 -2.850; H 2.956 1.572 -2.243; H -0.572 2.029 -1.529; H -0.791 3.331 2.532; H 0.683 2.385 2.090; H 0.529 4.073 1.579; O -0.011 -1.974 0.590; H -0.688 -2.425 0.063", "its_clusters_with_outer_waters": [{"hydrogen_bonds_given_to_the_outer_waters": 0, "hydrogen_bonds_taken_from_them": 7, "ωB97M-V_charge_on_them_e": -0.46, "B3LYP-D4_bonds_to_the_centre_Å": {"C of C₅H₇O₂": [2.118], "OH": [2.067]}, "ωB97M-V_chemical_potential_less_that_with_no_outer_waters_kJ_per_mol": -6.6}], "the_first_cluster's_B3LYP-D4_atoms_Å": "Au 0.000 0.000 0.000; C 2.620 1.996 -1.336; C 2.071 1.837 0.061; O 2.852 1.593 1.001; C 0.618 2.013 0.221; C -0.006 2.416 1.492; C 0.605 2.086 2.824; O -1.078 3.057 1.458; H 1.845 1.884 -2.105; H 3.039 3.014 -1.413; H 3.438 1.282 -1.508; H 0.166 2.540 -0.628; H -0.134 2.240 3.621; H 0.999 1.063 2.850; H 1.459 2.765 2.988; O -0.495 -2.001 -0.148; H -1.077 -2.162 -0.907; O -3.615 -2.254 3.015; H -2.716 -2.547 2.707; H -4.242 -2.796 2.513; O -1.121 -2.943 2.235; H -0.921 -2.617 1.307; H -0.961 -3.898 2.211; O 2.824 -1.120 2.092; H 2.761 -0.223 1.717; H 2.534 -1.725 1.373; O -6.576 1.364 2.271; H -5.707 0.924 2.449; H -6.963 1.523 3.145; O -4.996 3.516 1.347; H -4.346 3.489 2.085; H -5.680 2.871 1.634; O 1.979 -2.984 0.159; H 2.478 -2.887 -0.666; H 1.056 -2.676 -0.060; O -3.344 1.608 0.093; H -2.468 1.948 0.344; H -3.958 2.318 0.393; O -3.080 2.945 3.366; H -3.349 2.007 3.267; H -2.291 3.023 2.784; O 6.204 3.154 -1.284; H 5.364 3.399 -1.701; H 5.956 2.465 -0.622; O 5.505 1.200 0.545; H 4.540 1.343 0.721; H 5.937 1.317 1.404; O -4.025 0.405 2.538; H -3.848 -0.559 2.675; H -3.722 0.627 1.629; O -1.901 4.653 -0.680; H -1.586 4.063 0.040; H -2.560 4.120 -1.149"}], "run_times": ["a search by a learned potential (OrbMol-v2, with a cheap continuum), with single points and forces by B3LYP-D4 in C-PCM water in PySCF, 2 runs (20 to 21 atoms): 267 to 340 s each on 16 vCPUs (AMD EPYC).", "relaxation of the likeliest forms by B3LYP-D4 in C-PCM water, in PySCF, 3 runs (18 to 21 atoms): 126 to 714 s each on 8 vCPUs (AMD EPYC).", "a search by a learned potential (OrbMol-v2, with a cheap continuum), with single points by B3LYP-D4 in C-PCM water in PySCF (3 atoms): 18 s on 8 vCPUs (AMD EPYC).", "relaxation of the likeliest forms by B3LYP-D4 in C-PCM water, in PySCF (3 atoms): 17 s on 4 vCPUs (AMD EPYC).", "vibrations by B3LYP-D4 in C-PCM water, in PySCF (3 atoms): 5 s on 4 vCPUs (AMD EPYC).", "def2-TZVPD single points in PySCF, in four functionals in SMD water, and in ωB97M-V also in C-PCM and a vacuum, 9 runs (3 to 18 atoms): 11 to 470 s each on 4 vCPUs (AMD EPYC, Intel Xeon).", "vibrations by B3LYP-D4 in C-PCM water, in PySCF, 3 runs (17 to 18 atoms): 222 to 257 s each on 16 vCPUs (AMD EPYC, Intel Xeon).", "a search for forms with more bound waters by a learned potential (OrbMol-v2, with a cheap continuum), with single points by B3LYP-D4 in C-PCM water in PySCF, 2 runs (20 to 21 atoms): 44 to 51 s each on 8 vCPUs (AMD EPYC, Intel Xeon).", "a search of outer waters by a learned potential (OrbMol-v2, with a cheap continuum), 2 runs (53 to 54 atoms): 693 to 919 s each on 32 vCPUs (AMD EPYC, Intel Xeon).", "relaxation with outer waters by B3LYP-D4 in C-PCM water, in PySCF, 2 runs (53 to 54 atoms): 851 to 1,468 s each on 16 vCPUs (AMD EPYC).", "vibrations with outer waters by B3LYP-D4 in C-PCM water, in PySCF, 4 runs (53 to 54 atoms): 1,568 to 3,715 s each on 32 vCPUs (AMD EPYC).", "def2-TZVPD single points in PySCF, in three functionals in SMD water, 2 runs (53 to 54 atoms): 1,344 to 1,472 s each on 16 vCPUs (AMD EPYC)."]}